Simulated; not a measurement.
{"formula": "InMo4O6", "space_group": "P4/mbm", "property": "magnetic moments under pressure", "method": {"name": "r²SCAN+U (U = 2.7 eV on Mo), from cells of slightly less and more volume with the shape and atoms relaxed, at 0 K", "program": "our DFT code", "known_error": "In our tests of r²SCAN on three strongly magnetic metals, the net moment's fall with pressure was within 12% of the measured one in two of them, but three times too small in YFe₂, and in 29 crystals whose d ln m/d ln V was 1 or more, another meta-GGA found no magnetic order in half, and typically differed by a factor of two in the rest."}, "notes": ["The remaining notes are on the crystal's structure and ground state.", "In r²SCAN+U, our DFT code puts Mo₂O₃, of which our lists have no measured sample, 0.2 eV per Mo below a mixture of Mo and MoO₂, with the metal at its fitted energy. VASP, whose U acts on other orbitals, puts it 0.1 eV above. So the energy of a reaction in which trivalent Mo changes its valence is unsure by a few tenths of an eV per Mo, which can bear on the energy above the hull.", "r²SCAN+U can choose the wrong magnetic order, or give one to a crystal that really has none."], "caution": "Some of these results are doubtful; see the notes after them.", "structure": {"cell": {"a": 9.75, "c": 3.051}, "sites": [["In", "2a", 0, 0, 0], ["Mo", "4g", 0.1036, 0.6036, 0], ["Mo", "4h", 0.3488, 0.8488, 0.5], ["O", "4h", 0.2014, 0.7014, 0.5], ["O", "8i", 0.0457, 0.2452, 0]], "relaxed_in": "r²SCAN+U (U = 2.7 eV on Mo)", "starting_structure": "a calculated one from the Open Quantum Materials Database"}, "values": {"log_moment_slope_with_log_volume": 1.4, "hydrostatic_bulk_modulus_GPa": 108}, "ground_state": {"method": "r²SCAN+U", "program": "our DFT code", "energy_above_hull_meV_per_atom": 279, "magnetic_order": "antiferromagnetic"}, "notes_on_the_results": {"notes": ["With 2% less and more volume (steps of 0.02 in ln V), and the shape and atoms relaxed, in the same magnetic order, the pressure changes by +2.29 and −2.03 GPa, which is a bulk modulus of 108 GPa. Each 1% of volume changes a by 0.27% and c by 0.46%.", "The integral of the spin density's size, which is 0.80 μB per atom, changes by −2.91% when squeezed and by +2.68% when stretched, so d ln m/d ln V is 1.40.", "Its elastic constants didn't settle whether the structure is mechanically stable, and these results are for it with its symmetry kept.", "The remaining notes are on the crystal's structure and ground state.", "The lowest calculated mixture of competing phases rests on the fitted energy of Mo, with which that metal's compounds are usually off by 0.1 eV for each of its atoms, and seldom by over 0.3. Alloys and other metal-rich compounds of Mo are left out in r²SCAN+U, and one of them might lower the mixture.", "In its magnetic order, a distortion strains the crystal by up to 0.6% and shifts atoms by up to 0.07 Å, which is averaged out in the structure that is given.", "A U works against bonds between atoms of Mo or W, and favours moments in their place. In this crystal, atoms of Mo or W have moments, and their polyhedra share edges or faces. Not all such neighbours really bond. But if these do, their moments, their couplings and the gap may be false, and a form with shorter bonds may be more stable. An oxide may also seem much more stable than it is: of 36 with such moments, the U lowered the energy above the hull in 28, and by over 100 meV per atom in 11.", "The crystal comes out as a metal with its U, which suits insulators: a U favours moments, and an order of charges or orbitals that would open a gap can be missed."]}, "run_times": {"this_property": ["Our DFT code, r²SCAN+U relaxation in a fixed cell, 11 runs (44 atoms, 192 k-points, spin-polarised): from 3.8 min to 8.4 min (both of those: 8 steps) on 16 vCPUs (AMD EPYC), summing to 66 min."]}}